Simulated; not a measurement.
{"formula": "Rb2LiFeH6", "space_group": "P-3m1", "property": "refractive index and optical absorption", "method": {"name": "r²SCAN by independent particles, moved to HSE06's gap, without excitons, local fields, phonons or spin–orbit coupling", "program": "dft", "known_error": "We have no test on magnets, and in our tests on 54 other crystals with direct gaps over 1.2 eV, it missed the refractive index measured below the gap by 3% on average."}, "notes": ["HSE06 can open a false gap in a magnetic chalcogenide, pnictide or intermetallic compound of V, Cr, Fe, Co or Ni that is really a metal, or make a real gap far too wide: in one of our tests three times the measured one.", "The onsets share the error of HSE06's gap. In our tests on 44 magnetic insulators of 3d metals, HSE06 missed the measured gap, mostly an edge of absorption, by 0.7 eV on average, and was usually too wide.", "The remaining notes are on the crystal's structure and ground state.", "r²SCAN can choose the wrong magnetic order, or give one to a crystal that really has none."], "caution": "Some of these results are doubtful; see the notes after them.", "values": {"refractive_index_at_long_wavelengths": 1.66, "electronic_permittivity": 2.76, "refractive_index_at_589_nm": 1.69, "refractive_index_at_589_nm_by_polarisation": {"across c": 1.68, "along c": 1.72}, "birefringence_at_long_wavelengths": 0.04, "birefringence_at_589_nm": 0.047, "abbe_number": 34, "onset_of_direct_absorption_at_1_per_μm_eV": 4.4, "onset_above_band_gap_eV": 0.89, "onset_of_direct_absorption_at_10_per_μm_eV": 6.65, "direct_absorption_at_589_nm_per_μm": 0, "efficiency_of_an_ideal_solar_cell_0.5_μm_thick_by_direct_absorption_percent": 0.1}, "structure": {"cell": {"a": 5.867, "c": 4.804}, "sites": [["Rb", "2d", "1/3", "2/3", 0.2561], ["Li", "1a", 0, 0, 0], ["Fe", "1b", 0, 0, 0.5], ["H", "6i", 0.1273, 0.8727, 0.7004]], "relaxed_in": "r²SCAN", "starting_structure": "a calculated one, made by putting other elements into a structure from the Materials Project or the Crystallography Open Database and relaxing it with the learned potential PET-OMat"}, "ground_state": {"method": "r²SCAN", "program": "dft", "energy_above_hull_meV_per_atom": 0, "magnetic_order": "antiferromagnetic"}, "notes_on_the_results": {"notes": ["Every transition is moved up by 2.22 eV, which makes the least direct gap 3.52 eV, as in HSE06. That is also its band gap, to within 0.02 eV.", "The transition across r²SCAN's least direct gap is forbidden or nearly so: its Kane energy 2|p|²/m is under 0.01 eV. No transition at that point up to 3.0 eV higher has a mean Kane energy of 1 eV.", "Direct absorption that is under 1 per μm, but can still matter in a thick piece, begins at the least direct gap of 3.52 eV.", "Some polarisation reaches 1 per μm at 4.33 eV, and at 4.44 eV all of them do, a spread of 0.11 eV. By axis, it is first reached at 4.44 eV across c and 4.38 eV along c. In between, the strongest absorption falls back to 1.1 per μm, at 4.37 eV.", "Up to 11 eV, the mean ε₂, smoothed by 0.1 eV, has peaks of 0.35 at 4.6 eV, 0.47 at 5.9 eV, 4.9 at 7.1 eV and 2.5 at 9.4 eV.", "The shift exceeds the gap that it corrects, so the strength of the absorption near the edge is uncertain. Where that absorption is strong, the index is uncertain too, even at long wavelengths. In a magnet one shift for all transitions is crude, and those within an ion's own shell, which colour many such crystals, are missing. Its magnetic order, with its orbitals, has less symmetry than the given structure, and so adds to any difference between polarisations. Domains, or warmth, would average that part out.", "The order of its spins splits polarisations that the given structure makes alike, so the spread of the onsets is unsure, and the birefringence may owe something to that order.", "The remaining notes are on the crystal's structure and ground state.", "In its magnetic order, a distortion strains the crystal by up to 0.3% and shifts atoms by up to 0.03 Å, which is averaged out in the structure that is given.", "Without a U, the gap in r²SCAN of a compound with moments on an open d shell can be several times too narrow."]}, "run_times": {"this_property": ["HSE06 single point with band energies (20 atoms, 30 k-points, bands at 4 k-points, spin-polarised): 56 s on 16 vCPUs (Intel Xeon).", "r²SCAN single point with independent-particle optics (20 atoms, 160 k-points, 80-point k-mesh for the optics, 114 bands, k·p interpolation between the k-points, spin-polarised): 49 s on 16 vCPUs (Intel Xeon).", "r²SCAN single point with independent-particle optics (20 atoms, 160 k-points, 1 k-point for the optics, 37 empty bands, spin-polarised): 44 s on 16 vCPUs (Intel Xeon).", "Together these used 40 vCPU-minutes."]}}